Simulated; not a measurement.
{"formula": "Cs2RbSn2Br7", "space_group": "I4/mmm", "property": "spin–orbit splittings at the band edges", "method": {"name": "r²SCAN with spin–orbit coupling", "program": "dft", "known_error": "In our tests on 11 semiconductors with no atom heavier than tellurium, r²SCAN's split-off energies were typically 5% under the measured ones (in Carrier and Wei, arXiv:cond-mat/0403409), while its gaps are usually too narrow, and its spin splittings have had only one test against measurement (Sakano et al., arXiv:1205.3005)."}, "notes": ["The bands, and so the gap, were made self-consistent with spin–orbit coupling, with no atom moved.", "The crystal has an inversion, which with time reversal keeps every level twofold, so no band's spins are split.", "Coordinates of k are in the reciprocal axes of the conventional cell.", "The remaining notes are on the crystal's structure and ground state.", "With spin–orbit coupling a gap in r²SCAN+rVV10 is usually too narrow, so it needn't be nearer the real one than the gap without."], "caution": "The crystal's structure or ground state is in some doubt; see the notes after the results.", "structure": {"cell": {"a": 5.753, "c": 29.17}, "sites": [["Cs", "4e", 0, 0, 0.1791], ["Rb", "2a", 0, 0, 0], ["Sn", "4e", 0, 0, 0.3999], ["Br", "2b", 0, 0, 0.5], ["Br", "4e", 0, 0, 0.3005], ["Br", "8g", 0, 0.5, 0.0942]], "relaxed_in": "r²SCAN+rVV10", "starting_structure": "a calculated one from the Alexandria database"}, "values": {"r²SCAN_gap_without_the_coupling_eV": 1.07, "r²SCAN_gap_with_the_coupling_eV": 0.86, "valence_top_at": "zone-boundary point k = (0.5, 0.5, 0)", "conduction_bottom_at": "zone-boundary point k = (0.5, 0.5, 0)", "valence_spin_splitting_meV": 0, "valence_spin_splitting_coefficient_α_eV_Å": 0, "conduction_spin_splitting_meV": 0, "conduction_spin_splitting_coefficient_α_eV_Å": 0}, "ground_state": {"method": "r²SCAN+rVV10", "program": "dft", "energy_above_hull_meV_per_atom": 34, "magnetic_order": "none"}, "notes_on_the_results": {"notes": ["Without the coupling, neither edge is a threefold level that lies clear of the other bands, so no split-off energy is given.", "The remaining notes are on the crystal's structure and ground state.", "At its size, the gap in r²SCAN+rVV10 is typically 20 to 40% too narrow, by our tests, and can be under half the real one."]}, "run_times": {"this_property": ["r²SCAN single point, 2 runs (12 atoms): 9 s (25 k-points) and 16 s (100 k-points) on 4 vCPUs (Intel Xeon).", "r²SCAN single point with band energies, 3 runs (12 atoms, 25 k-points): from 8 s (bands at 8 k-points) to 15 s (bands at 26 k-points) on 4 vCPUs (Intel Xeon), summing to 32 s.", "r²SCAN+SOC single point with band energies (12 atoms, 25 k-points, with a search for the band edges over many further k-points): 19 s on 16 vCPUs (AMD EPYC).", "Together these used 8.9 vCPU-minutes."]}}